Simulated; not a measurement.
{"material": "amorphous Sn₅₃Al₄₀In₇ oxide", "family": "amorphous oxide semiconductors", "design": {"base": "Sn", "second": "In", "second_percent": 7, "third": "Al", "third_percent": 40, "fourth": null, "fourth_percent": 0}, "nominal_atomic_percent": {"Al": 14.47, "In": 2.53, "O": 63.83, "Sn": 19.17}, "method": "One cell of this glass, which learned potentials quenched from the melt and DFT then relaxed. One cell's values scatter about the glass's. Springs kept the hot anions from pairing. So fast a quench leaves more disorder than a real glass has, and the composition may really crystallise or unmix. VASP then calculated the cells in r²SCAN+rVV10 at one k-point, without spin. A cell counts as relaxed if no force is over 0.15 eV/Å. A learned potential proposes how the ions follow a strain or a field, and directions in which it slides are pinned. That can leave one cell's modulus a fifth too high. The moduli are Voigt's averages, an upper bound. Neighbours are counted within 1.32 times the cation's usual distance to its three nearest anions, and their means are over the cations. The mean bond length averages each kind of bond's median. The formation energy is from the elements' crystals and molecules, whose runs had their own cutoff and k-meshes, with no correction. The electrons' responses are plain r²SCAN's. The spectrum is of independent electrons on a finer mesh, with the empty bands raised by HSE06's shift. Tauc's line is fitted where α is 30,000 to 200,000 per cm, and no gap is given where it ends well below the cells' lowest transitions. The index is at 633 nm, from ε∞ in a finite field, with that spectrum's dispersion.", "check_against_measurements": {"summary": "Against measurements on dense films and bulk glasses of oxides and oxynitrides, this method's mean error, and its root-mean-square error in a change, were: density 1% low and 5% (45 cases); Young's modulus 18% low and 21% (29 cases); index 1% high and 3% (34 cases); dielectric constant κ 3% low and 37% (76 cases); Tauc gap 13% low and 23% (31 cases, and 1 with no value). Over amorphous materials of all sorts, they were 1% high and 2% for 50 bond lengths, and 1% high and 13% for 53 coordination numbers. No formation energy or thermal conductivity was compared.", "properties": {"density": {"bar": "met", "least_change_taken_as_resolved": "12%"}, "Young's modulus": {"bar": "missed, with an error in a change of 21% (23% among films), against a bar of 11% and 64% for predicting no change", "least_change_taken_as_resolved": "26%"}, "refractive index": {"bar": "missed, with an error in a change of 4.1% among films, against a bar of 3.5% and 19% for predicting no change", "least_change_taken_as_resolved": "7%"}, "dielectric constant κ": {"bar": "missed, with an error in a change of 37% (45% among films), against a bar of 15% and 90% for predicting no change", "least_change_taken_as_resolved": "57%"}, "mean bond length": {"bar": "missed, with an error in a change of 2.7% among films, against a bar of 2% and 22% for predicting no change", "least_change_taken_as_resolved": "4%"}, "mean coordination number": {"bar": "missed, with an error in a change of 13% (15% among films), against a bar of 10% and 69% for predicting no change", "least_change_taken_as_resolved": "17%"}}}, "atoms_in_the_cell": {"Al": 14, "In": 2, "O": 62, "Sn": 19}, "density_g_per_cm3": 5.582, "youngs_modulus_gpa": 134.839, "mean_coordination": 5.429, "mean_bond_length_angstrom": 1.988, "formation_energy_ev_per_atom": -2.265, "bulk_modulus_gpa": 111.173, "shear_modulus_gpa": 51.947, "failures": [], "structure_from_the_learned_potential": {"cubic_cell_side_angstrom": 10.481, "positions_angstrom": {"Al": [[8.781, 2.463, 6.005], [9.646, 0.954, 0.082], [7.711, 0.879, 8.523], [3.698, 1.005, 6.958], [9.067, 8.858, 8.333], [8.101, 5.5, 6.811], [10.207, 7.355, 5.263], [5.234, 5.811, 6.82], [0.516, 6.206, 2.24], [2.336, 6.028, 7.754], [5.296, 0.188, 4.794], [1.368, 3.64, 6.718], [2.044, 1.36, 9.205], [8.913, 8.999, 2.326]], "In": [[5.633, 7.911, 3.144], [2.938, 1.38, 3.244]], "O": [[1.25, 4.681, 8.274], [0.474, 2.001, 9.824], [4.507, 2.536, 7.491], [1.622, 7.694, 1.989], [1.324, 2.84, 5.042], [8.956, 5.364, 8.311], [5.029, 10.3, 6.565], [4.397, 9.59, 0.337], [2.418, 10.136, 6.487], [5.806, 0.857, 2.373], [4.586, 7.362, 5.97], [3.323, 1.524, 1.207], [7.648, 4.063, 5.693], [9.637, 8.445, 6.587], [8.418, 2.455, 9.381], [2.45, 7.789, 7.487], [3.967, 1.466, 5.107], [9.09, 2.688, 4.198], [1.101, 2.496, 2.04], [7.653, 9.717, 7.344], [6.772, 6.508, 4.016], [1.878, 1.931, 7.334], [9.608, 4.519, 0.204], [7.131, 5.465, 0.189], [2.31, 5.071, 6.15], [6.181, 4.454, 7.747], [1.614, 5.297, 1.097], [8.582, 1.862, 1.277], [1.399, 7.509, 4.937], [9.598, 0.776, 6.011], [7.777, 7.99, 9.384], [1.604, 10.04, 9.725], [6.596, 0.191, 9.79], [1.424, 0.163, 3.906], [2.909, 2.929, 9.62], [5.166, 7.314, 1.149], [9.22, 0.023, 9.063], [10.235, 7.754, 9.25], [7.463, 1.919, 7.095], [3.421, 3.501, 3.021], [8.571, 0.014, 3.418], [4.928, 4.642, 5.431], [6.531, 1.592, 4.787], [3.831, 6.518, 3.231], [6.829, 6.727, 6.875], [9.958, 9.933, 1.125], [2.492, 7.468, 10.045], [5.818, 2.793, 10.36], [1.299, 5.254, 3.653], [9.577, 5.049, 2.723], [7.235, 8.746, 1.758], [3.999, 5.6, 8.144], [6.618, 9.24, 4.893], [4.085, 4.821, 0.45], [5.156, 8.286, 8.661], [9.698, 7.287, 1.354], [9.371, 8.244, 3.946], [10.065, 3.254, 6.937], [7.117, 3.649, 2.566], [9.259, 5.884, 5.463], [4.199, 9.369, 4.028], [3.607, 0.521, 8.71]], "Sn": [[7.668, 3.592, 0.513], [3.226, 4.99, 4.33], [5.919, 2.998, 6.207], [2.609, 3.512, 1.075], [0.268, 3.53, 3.443], [2.952, 8.478, 5.47], [7.943, 5.053, 3.849], [8.818, 6.39, 10.118], [6.033, 8.591, 6.861], [5.102, 0.975, 0.486], [0.766, 8.545, 0.344], [8.556, 9.661, 5.276], [4.657, 3.94, 9.113], [1.067, 0.878, 5.673], [7.543, 1.668, 3.007], [10.053, 3.679, 8.935], [3.277, 9.017, 9.01], [6.202, 8.626, 10.467], [3.309, 6.584, 1.212]]}}, "structure_relaxed_by_dft": {"cubic_cell_side_angstrom": 10.467, "positions_angstrom": {"Al": [[8.783, 2.46, 5.992], [9.65, 0.947, 0.103], [7.708, 0.883, 8.509], [3.699, 1.017, 6.982], [9.064, 8.852, 8.322], [8.073, 5.482, 6.815], [10.19, 7.341, 5.267], [5.222, 5.82, 6.801], [0.519, 6.196, 2.24], [2.33, 6.018, 7.736], [5.268, 0.193, 4.814], [1.372, 3.631, 6.711], [2.048, 1.37, 9.219], [8.911, 8.982, 2.323]], "In": [[5.624, 7.926, 3.128], [2.94, 1.331, 3.219]], "O": [[1.245, 4.681, 8.262], [0.476, 2.006, 9.828], [4.512, 2.546, 7.495], [1.627, 7.685, 1.988], [1.306, 2.816, 5.039], [8.949, 5.366, 8.305], [5.028, 10.302, 6.585], [4.376, 9.551, 0.342], [2.431, 10.115, 6.537], [5.773, 0.873, 2.316], [4.572, 7.368, 5.952], [3.281, 1.495, 1.173], [7.636, 4.054, 5.679], [9.648, 8.447, 6.585], [8.393, 2.465, 9.35], [2.434, 7.774, 7.472], [3.924, 1.456, 5.121], [9.064, 2.674, 4.189], [1.093, 2.466, 2.046], [7.656, 9.706, 7.33], [6.783, 6.53, 3.974], [1.894, 1.931, 7.346], [9.587, 4.519, 0.22], [7.103, 5.455, 0.156], [2.329, 5.041, 6.141], [6.188, 4.468, 7.728], [1.612, 5.283, 1.091], [8.566, 1.851, 1.268], [1.399, 7.459, 4.926], [9.598, 0.774, 5.997], [7.766, 7.977, 9.36], [1.599, 10.033, 9.696], [6.574, 0.185, 9.747], [1.467, 0.079, 3.953], [2.906, 2.948, 9.609], [5.181, 7.284, 1.138], [9.209, 0.023, 9.072], [10.224, 7.751, 9.243], [7.459, 1.903, 7.063], [3.424, 3.47, 3.02], [8.543, 0.013, 3.415], [4.932, 4.642, 5.415], [6.479, 1.589, 4.757], [3.83, 6.525, 3.226], [6.819, 6.727, 6.851], [9.97, 9.925, 1.144], [2.493, 7.454, 10.027], [5.807, 2.786, 10.33], [1.303, 5.232, 3.644], [9.556, 5.048, 2.723], [7.236, 8.75, 1.738], [3.996, 5.606, 8.133], [6.594, 9.237, 4.891], [4.095, 4.814, 0.465], [5.144, 8.273, 8.642], [9.681, 7.28, 1.362], [9.369, 8.238, 3.945], [10.057, 3.248, 6.933], [7.098, 3.65, 2.555], [9.232, 5.88, 5.467], [4.185, 9.383, 4.022], [3.634, 0.544, 8.748]], "Sn": [[7.644, 3.586, 0.507], [3.234, 4.983, 4.312], [5.912, 2.996, 6.196], [2.61, 3.501, 1.083], [0.258, 3.518, 3.437], [2.926, 8.479, 5.447], [7.921, 5.046, 3.844], [8.803, 6.387, 10.109], [6.028, 8.587, 6.856], [5.062, 0.965, 0.426], [0.776, 8.532, 0.343], [8.543, 9.651, 5.268], [4.66, 3.962, 9.11], [1.09, 0.868, 5.688], [7.506, 1.66, 2.986], [10.037, 3.679, 8.934], [3.267, 9.003, 8.983], [6.191, 8.612, 10.443], [3.315, 6.577, 1.204]]}}, "run_times": ["melt and quench on the learned potential PET-MAD-S 1.6 (with VASP's single points, to correct its pressure), 6 runs (97 to 102 atoms): 3,326 to 4,670 s each on 16 vCPUs (AMD EPYC, Intel Xeon).", "r²SCAN+rVV10 relaxation in VASP, 6 runs (97 to 102 atoms): 335 to 1,698 s each on 16 vCPUs (AMD EPYC, Intel Xeon).", "r²SCAN response to a field in VASP, 4 runs (97 to 102 atoms): 1,669 to 3,723 s each on 16 vCPUs (AMD EPYC).", "r²SCAN+rVV10 force constants in VASP, 4 runs (97 to 102 atoms): 566 to 766 s each on 16 vCPUs (AMD EPYC).", "r²SCAN+rVV10 elastic constants in VASP, 6 runs (97 to 102 atoms): 973 to 1,955 s each on 16 vCPUs (AMD EPYC).", "HSE06 levels in VASP, 4 runs (97 to 102 atoms): 214 to 518 s each on 16 vCPUs (AMD EPYC).", "r²SCAN optical spectrum in VASP, 4 runs (97 to 102 atoms): 1,202 to 2,481 s each on 16 vCPUs (AMD EPYC)."]}